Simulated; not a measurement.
{"material": "amorphous SiO₂/largely crystalline HfO₂ with an oxide layer of 75% Nb and 25% Al", "family": "dipole layers between amorphous silica and largely crystalline hafnia", "design": {"dopant": "Nb", "codopant": "Al", "share": 25}, "added_cations_1e14_per_cm2": {"Al": 1.81, "Nb": 5.44}, "method": "Learned potentials made this structure. NEP89 quenched the two films, and PET-MAD relaxed them, and then, with every mass set to 25 u, melted the middle of the stack at 5000 K, held it at 3200 K for 4.5 ps, cooled it to 1400 K in 9 ps and then to 100 K, and relaxed it. r²SCAN at 500 eV (PAW, Γ point, dipole correction) then relaxed it for up to 12 steps, towards 0.12 eV/Å. Atoms tagged 0 stayed where the potentials put them, and those tagged 2 moved as one body. The undoped stacks' and crystalline oxides' values were calculated beforehand in the DFT code, with the same PAW files. A threshold shift is the vacuum step of a blank, which is the same stack with a layer of HfO₂, less this stack's.", "check_against_measurements": "This method missed its check: for six elements, differences between mean shifts were 0.32 V off, where 0.25 was allowed and predicting no change gives 0.44. That supports a large change's direction, and not its size. The other quantities are unchecked. Measured with Al alone, in other stacks: +40 mV for each 10¹⁴/cm² (Suarez-Segovia et al., IEEE Electron Device Letters), and +0.12 V for 0.56 nm of its oxide (Zheng et al., IEEE Transactions on Electron Devices, 2022). No measured shift was compared for Nb.", "limits": "There is no silicon channel, gate metal or fixed charge, and the layer was put at the interface by hand. The potentials have no explicit long-range electrostatics. PET-MAD's energies favour large dipoles more than r²SCAN's do, so it probably exaggerates differences between layers. The slab's free faces can set its gap. The melt's height is fixed by an assumed volume for each oxide, which the added thickness mostly repeats.", "note": "This is one small glass. Its step scatters from glass to glass by 0.6 to 1.2 V, depending on the layer, so only the mean of many is a prediction. A state's shares are as the DFT code divides it among the atoms, and another division would give other shares.", "zero_of_the_shifts": "The blank only adds HfO₂ to HfO₂, which should shift nothing, yet its vacuum step lies 0.26 ± 0.05 V from that of the stack with no layer, for an unknown cause. So the zero of these shifts is unsure by about that much, and those from the blank were mostly more negative than the measured ones. This layer's mean shift is negative from the blank and positive from the stack with no layer, so the calculation doesn't show which way it moves a threshold.", "threshold_shift_of_all_cells_V": {"mean": -0.023, "standard_error": 0.067, "cells": 127, "mean_from_the_stack_with_no_layer": 0.238}, "r2SCAN": {"vacuum_step_hafnia_less_silica_eV": -1.57, "slab_gap_eV": 3.114, "highest_filled_state_shares": {"Si": 0.01, "O": 0.95, "Hf": 0.03, "Al": 0.0, "Nb": 0.02}, "lowest_empty_state_shares": {"Si": 0.0, "O": 0.33, "Hf": 0.06, "Al": 0.0, "Nb": 0.6}, "threshold_shift_V": -0.832, "largest_force_left_eV_per_angstrom": 0.092, "dopants": {"Al": {"effective_coordination_number": 4.84, "oxygen_bond_angstrom": 1.836, "share_of_its_oxygens_on_Si": 0.12, "share_of_its_oxygens_on_Hf": 0.62}, "Nb": {"effective_coordination_number": 5.13, "oxygen_bond_angstrom": 1.939, "share_of_its_oxygens_on_Si": 0.3, "share_of_its_oxygens_on_Hf": 0.6}}, "Si_O_Si_bridges": 42, "oxygens_on_one_Si": 12, "O_O_bonds": 0}, "structure_from_the_learned_potentials": {"cell_angstrom": [10.5, 10.5, 29.0], "elements": "Si O O O O O Si Si Si O O Si O O O O Si O Si O O Si Si O O O Si O O Si O O Si Si O Si O Si O O Si Si Si O O O O O Si O O O O O O O O O Si O O O Si O Si O Si O O O Si O Hf Hf Hf O O O O O O O O O O O O Hf Hf Hf O O Hf Hf Hf O Hf Hf O Hf Hf O O O O O Hf O O O Hf Hf O Hf O O O Hf O Hf O O O O O O O O Hf O O O O O O Hf Hf Hf O Hf O O O O O O O O Al O O O O O O Nb Nb Nb O O O O Nb O Nb O O O Al Nb", "tags": "11100010111010010101100000010100011110001100100101010010101101101001010122221122211221111112112221212121112211112111221221111222221221212221112211111111111111111111111111", "positions_angstrom": [[8.097, 5.769, 11.013], [8.892, 5.359, 9.653], [4.654, 8.726, 9.622], [1.648, 9.165, 5.398], [3.771, 7.743, 5.02], [7.476, 1.032, 5.661], [2.521, 5.474, 10.234], [8.667, 5.42, 8.074], [8.747, 9.822, 13.59], [0.381, 6.108, 13.738], [2.017, 4.385, 9.098], [5.131, 8.196, 5.807], [3.014, 9.975, 11.141], [7.151, 5.95, 7.954], [3.136, 3.356, 6.963], [7.874, 7.356, 11.227], [9.757, 3.975, 6.052], [9.14, 5.199, 12.102], [4.71, 3.02, 6.935], [5.34, 2.913, 11.092], [0.564, 3.629, 12.876], [0.182, 9.459, 6.014], [2.316, 7.725, 5.716], [6.136, 0.165, 7.683], [9.752, 8.157, 5.676], [8.655, 4.036, 7.24], [6.038, 0.501, 6.123], [3.057, 1.858, 10.179], [9.465, 2.635, 5.246], [0.241, 5.163, 12.447], [4.958, 1.707, 5.997], [1.26, 6.576, 5.297], [10.224, 6.617, 5.862], [4.193, 8.866, 11.252], [3.835, 4.971, 11.068], [4.661, 2.08, 9.905], [2.985, 5.728, 14.011], [5.891, 5.716, 6.965], [1.317, 1.88, 8.265], [0.708, 3.971, 6.769], [5.798, 9.901, 9.079], [5.267, 4.447, 11.602], [0.189, 0.71, 8.424], [9.818, 6.382, 7.433], [7.402, 9.729, 14.53], [0.458, 9.828, 7.59], [9.933, 0.17, 5.298], [5.329, 0.627, 10.006], [9.016, 1.282, 6.014], [1.49, 1.207, 12.286], [6.062, 6.858, 5.791], [0.647, 0.369, 9.982], [9.345, 1.273, 7.635], [4.539, 5.926, 7.857], [3.007, 6.877, 9.572], [2.402, 7.455, 7.326], [8.252, 9.774, 12.048], [9.585, 5.311, 5.123], [2.045, 0.735, 10.84], [1.248, 5.626, 11.249], [4.741, 8.423, 7.378], [5.739, 9.045, 11.862], [9.02, 9.664, 17.44], [5.104, 2.772, 8.48], [7.249, 8.836, 11.217], [5.697, 9.625, 5.3], [1.774, 3.389, 7.834], [9.528, 0.75, 13.688], [5.662, 4.224, 6.365], [9.497, 4.664, 20.098], [3.788, 7.325, 8.133], [7.19, 9.309, 9.653], [4.424, 4.528, 23.54], [7.924, 9.78, 23.558], [6.174, 1.863, 22.444], [7.924, 0.748, 22.166], [2.685, 9.976, 20.152], [7.866, 7.17, 18.546], [6.176, 8.486, 23.928], [4.425, 3.275, 21.955], [7.928, 8.53, 21.973], [2.716, 2.273, 20.32], [7.12, 2.266, 17.989], [6.172, 5.675, 23.973], [6.171, 0.429, 23.98], [4.448, 10.171, 18.34], [6.226, 1.94, 20.258], [2.839, 0.94, 18.726], [4.389, 8.681, 19.876], [6.179, 5.982, 18.601], [6.091, 7.356, 20.322], [4.424, 0.747, 22.158], [0.679, 3.307, 19.732], [0.326, 1.764, 16.858], [4.424, 9.782, 23.555], [0.924, 0.749, 22.159], [0.924, 4.529, 23.546], [8.088, 3.285, 19.594], [4.426, 8.527, 21.972], [7.843, 8.623, 19.885], [7.923, 4.527, 23.544], [2.688, 7.47, 20.307], [2.674, 0.432, 23.976], [10.281, 5.759, 16.769], [6.199, 9.899, 20.079], [4.579, 3.128, 15.404], [2.676, 7.118, 22.453], [9.671, 3.236, 23.919], [9.638, 2.048, 20.337], [8.583, 5.984, 15.012], [4.616, 3.397, 19.928], [0.936, 8.936, 19.753], [9.677, 8.488, 23.929], [8.786, 4.342, 16.136], [6.351, 4.509, 19.94], [9.464, 8.34, 16.665], [7.925, 6.003, 22.16], [9.673, 1.866, 22.448], [7.996, 4.853, 17.99], [9.676, 7.119, 22.454], [2.676, 5.676, 23.973], [1.079, 7.559, 18.344], [9.526, 9.608, 19.048], [5.793, 1.417, 13.569], [2.702, 5.502, 16.848], [2.675, 3.236, 23.911], [0.92, 3.276, 21.962], [9.675, 0.431, 23.98], [2.674, 1.865, 22.442], [7.924, 3.276, 21.958], [1.209, 0.034, 18.106], [9.674, 5.676, 23.974], [0.926, 6.0, 22.159], [5.765, 0.892, 16.407], [0.925, 8.526, 21.972], [9.749, 6.116, 18.705], [0.924, 9.783, 23.554], [6.175, 7.118, 22.452], [6.173, 3.234, 23.913], [4.106, 5.114, 15.524], [3.764, 5.051, 19.448], [4.665, 7.032, 15.347], [4.426, 6.001, 22.155], [2.674, 8.488, 23.926], [4.421, 7.302, 18.339], [4.588, 2.213, 18.24], [1.521, 1.426, 15.172], [4.218, 9.499, 14.449], [5.796, 2.91, 16.782], [1.659, 7.861, 15.124], [1.751, 2.573, 18.075], [9.777, 3.102, 18.022], [9.341, 0.497, 16.661], [3.558, 7.793, 12.272], [5.437, 4.418, 13.218], [2.621, 6.292, 18.506], [5.701, 0.011, 14.746], [10.127, 7.105, 15.181], [1.187, 5.19, 19.209], [6.591, 5.179, 11.017], [5.466, 4.72, 17.184], [7.099, 3.323, 15.447], [0.502, 1.938, 13.74], [9.735, 7.502, 20.327], [3.239, 7.583, 14.205], [9.639, 8.559, 13.995], [10.052, 2.985, 15.331], [7.412, 9.763, 17.926], [5.878, 3.053, 14.177], [6.121, 0.67, 18.559]]}, "structure_after_r2SCAN": {"cell_angstrom": [10.5, 10.5, 29.0], "elements": "Si O O O O O Si Si Si O O Si O O O O Si O Si O O Si Si O O O Si O O Si O O Si Si O Si O Si O O Si Si Si O O O O O Si O O O O O O O O O Si O O O Si O Si O Si O O O Si O Hf Hf Hf O O O O O O O O O O O O Hf Hf Hf O O Hf Hf Hf O Hf Hf O Hf Hf O O O O O Hf O O O Hf Hf O Hf O O O Hf O Hf O O O O O O O O Hf O O O O O O Hf Hf Hf O Hf O O O O O O O O Al O O O O O O Nb Nb Nb O O O O Nb O Nb O O O Al Nb", "tags": "11100010111010010101100000010100011110001100100101010010101101101001010122221122211221111112112221212121112211112111221221111222221221212221112211111111111111111111111111", "positions_angstrom": [[8.103, 5.739, 11.004], [8.905, 5.348, 9.648], [4.619, 8.703, 9.59], [1.648, 9.165, 5.398], [3.771, 7.743, 5.02], [7.476, 1.032, 5.661], [2.523, 5.468, 10.218], [8.667, 5.42, 8.074], [8.772, 9.838, 13.513], [0.419, 6.131, 13.682], [2.023, 4.37, 9.1], [5.131, 8.196, 5.807], [3.001, 9.944, 11.116], [7.151, 5.95, 7.954], [3.136, 3.356, 6.963], [7.868, 7.319, 11.236], [9.757, 3.975, 6.052], [9.147, 5.164, 12.092], [4.71, 3.02, 6.935], [5.33, 2.886, 11.083], [0.607, 3.638, 12.834], [0.182, 9.459, 6.014], [2.316, 7.725, 5.716], [6.136, 0.165, 7.683], [9.752, 8.157, 5.676], [8.655, 4.036, 7.24], [6.038, 0.501, 6.123], [3.069, 1.82, 10.144], [9.465, 2.635, 5.246], [0.256, 5.163, 12.413], [4.958, 1.707, 5.997], [1.26, 6.576, 5.297], [10.224, 6.617, 5.862], [4.18, 8.838, 11.221], [3.845, 4.964, 11.042], [4.672, 2.048, 9.889], [3.013, 5.745, 13.99], [5.891, 5.716, 6.965], [1.317, 1.88, 8.265], [0.708, 3.971, 6.769], [5.784, 9.865, 9.05], [5.27, 4.427, 11.567], [0.189, 0.71, 8.424], [9.818, 6.382, 7.433], [7.454, 9.718, 14.489], [0.458, 9.828, 7.59], [9.933, 0.17, 5.298], [5.341, 0.593, 9.993], [9.016, 1.282, 6.014], [1.511, 1.204, 12.253], [6.062, 6.858, 5.791], [0.644, 0.358, 9.974], [9.345, 1.273, 7.635], [4.539, 5.926, 7.857], [2.999, 6.871, 9.565], [2.402, 7.455, 7.326], [8.239, 9.762, 11.987], [9.585, 5.311, 5.123], [2.049, 0.712, 10.811], [1.243, 5.633, 11.213], [4.741, 8.423, 7.378], [5.733, 9.001, 11.814], [9.105, 9.707, 17.371], [5.104, 2.772, 8.48], [7.242, 8.795, 11.177], [5.697, 9.625, 5.3], [1.774, 3.389, 7.834], [9.522, 0.784, 13.61], [5.662, 4.224, 6.365], [9.591, 4.714, 20.019], [3.788, 7.325, 8.133], [7.166, 9.232, 9.606], [4.536, 4.571, 23.465], [8.036, 9.824, 23.484], [6.285, 1.907, 22.369], [8.036, 0.792, 22.091], [2.792, 10.011, 20.087], [7.964, 7.208, 18.471], [6.287, 8.529, 23.853], [4.537, 3.318, 21.881], [8.039, 8.573, 21.898], [2.827, 2.309, 20.245], [7.214, 2.303, 17.914], [6.283, 5.719, 23.898], [6.282, 0.473, 23.905], [4.554, 10.198, 18.284], [6.325, 1.97, 20.187], [2.931, 0.959, 18.656], [4.5, 8.714, 19.802], [6.282, 6.01, 18.523], [6.197, 7.391, 20.244], [4.536, 0.791, 22.083], [0.784, 3.352, 19.657], [0.405, 1.808, 16.791], [4.535, 9.826, 23.48], [1.035, 0.792, 22.084], [1.035, 4.573, 23.471], [8.193, 3.33, 19.521], [4.538, 8.571, 21.897], [7.947, 8.655, 19.811], [8.034, 4.571, 23.469], [2.792, 7.508, 20.228], [2.785, 0.475, 23.901], [10.378, 5.79, 16.681], [6.313, 9.937, 20.028], [4.664, 3.114, 15.359], [2.787, 7.161, 22.378], [9.782, 3.279, 23.844], [9.746, 2.093, 20.261], [8.63, 6.044, 14.961], [4.711, 3.431, 19.855], [1.041, 8.969, 19.666], [9.788, 8.532, 23.854], [8.859, 4.391, 16.062], [6.45, 4.54, 19.857], [9.537, 8.375, 16.606], [8.036, 6.047, 22.085], [9.785, 1.91, 22.373], [8.092, 4.894, 17.914], [9.787, 7.162, 22.379], [2.787, 5.72, 23.898], [1.2, 7.602, 18.255], [9.625, 9.647, 18.97], [5.877, 1.418, 13.524], [2.809, 5.484, 16.81], [2.787, 3.28, 23.836], [1.031, 3.319, 21.887], [9.787, 0.475, 23.905], [2.786, 1.908, 22.367], [8.035, 3.32, 21.884], [1.301, 0.058, 18.043], [9.785, 5.72, 23.899], [1.037, 6.044, 22.085], [5.863, 0.907, 16.36], [1.036, 8.57, 21.897], [9.851, 6.154, 18.616], [1.036, 9.826, 23.48], [6.286, 7.162, 22.377], [6.284, 3.277, 23.838], [4.181, 5.11, 15.444], [3.864, 5.089, 19.405], [4.742, 7.021, 15.289], [4.537, 6.044, 22.08], [2.786, 8.532, 23.851], [4.522, 7.337, 18.264], [4.684, 2.238, 18.172], [1.573, 1.446, 15.102], [4.278, 9.506, 14.438], [5.887, 2.935, 16.722], [1.709, 7.884, 15.095], [1.839, 2.591, 18.009], [9.871, 3.155, 17.958], [9.43, 0.534, 16.585], [3.554, 7.772, 12.248], [5.451, 4.42, 13.182], [2.728, 6.324, 18.438], [5.766, 0.023, 14.704], [10.184, 7.158, 15.113], [1.279, 5.23, 19.134], [6.605, 5.132, 10.977], [5.553, 4.734, 17.128], [7.177, 3.369, 15.372], [0.522, 1.946, 13.687], [9.849, 7.548, 20.242], [3.294, 7.601, 14.184], [9.709, 8.605, 13.915], [10.107, 3.01, 15.272], [7.505, 9.806, 17.864], [5.946, 3.056, 14.123], [6.22, 0.705, 18.505]]}, "run_times": ["melt and quench of 2 cells with the learned potential PET-MAD, 64 runs (170 atoms): 2,141 to 6,332 s each on 4 vCPUs (AMD EPYC, Intel Xeon).", "r²SCAN relaxation, 128 runs (170 atoms): 119 to 1,205 s each on 16 vCPUs (AMD EPYC, Intel Xeon).", "HSE06 single point, 4 runs (170 atoms): 407 to 812 s each on 16 vCPUs (AMD EPYC)."]}